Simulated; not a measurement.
{"formula": "Co3NbO8", "space_group": "Cc", "property": "altermagnetism and spin splitting", "method": {"name": "r²SCAN+U (U = 2.3 eV on Co)", "program": "dft", "known_error": "Its classing of a given order agreed with a second analysis for all 137 antiferromagnets in our tests, and r²SCAN overstated the largest splitting by 40% in the one metal that we set against photoemission (Yang et al., arXiv:2405.12575)."}, "notes": ["These values belong to the calculated collinear order, which may well not be the real one, and another order would have others.", "The remaining notes are on the crystal's structure and ground state.", "In our tests on oxides, the gap in r²SCAN with a U missed measured ones by 0.5 eV on average, and was about as often too wide as too narrow.", "r²SCAN+U can choose the wrong magnetic order, or give one to a crystal that really has none."], "structure": {"cell": {"a": 5.659, "b": 9.698, "c": 9.093, "beta": 90.23}, "sites": [["Co", "4a", 0, 0.087, 0], ["Co", "4a", 0.0051, 0.4129, 0.5001], ["Co", "4a", 0.2516, 0.1656, 0.5022], ["Nb", "4a", 0.2451, 0.337, 0.7834], ["O", "4a", 0.0057, 0.0781, 0.3878], ["O", "4a", 0.0333, 0.2542, 0.6194], ["O", "4a", 0.2491, 0.1661, 0.8884], ["O", "4a", 0.2515, 0.3274, 0.3965], ["O", "4a", 0.2537, 0.0001, 0.5994], ["O", "4a", 0.2595, 0.481, 0.6147], ["O", "4a", 0.4788, 0.2575, 0.6152], ["O", "4a", 0.496, 0.0799, 0.3845]], "relaxed_in": "r²SCAN+U (U = 2.3 eV on Co)", "starting_structure": "a calculated one from the Materials Project"}, "values": {"is_altermagnet": true, "largest_spin_moment_within_a_sphere_μB": 1.02, "wave_type": "d", "mean_splitting_in_the_top_1_eV_of_filled_states_eV": 0.023, "mean_splitting_in_the_bottom_1_eV_of_empty_states_eV": 0.049, "largest_splitting_in_those_filled_states_eV": 0.221, "is_clearly_below_other_sorts_of_order": false, "best_other_order_less_best_altermagnet_meV_per_magnetic_atom": 0.0}, "ground_state": {"method": "r²SCAN+U", "program": "dft", "energy_above_hull_meV_per_atom": 164, "magnetic_order": "antiferromagnetic"}, "notes_on_the_results": {"notes": ["In the calculated order, spins are opposed in all of the Co1–Co3 pairs at 2.78 Å and in all at 2.83 Å. An element's sites are numbered as they come in the structure. The real crystal's pattern can be another.", "It is an altermagnet, of d-wave type. No translation or inversion takes one spin's atoms to the other's, but a glide reflection does. So the two spins' bands are split, with a sign that changes across two surfaces through Γ. Of the orders that were searched, the best that isn't an altermagnet lies within 0.5 meV per magnetic atom of it, which is too close to rank. An order that alternates from cell to cell is no altermagnet. For each of the 5 distinct ways to double the cell, the one that is most like this order was also run, with no atom moved from this order's own relaxed structure. The lowest of those, which alternates across the (001) planes, lies within 0.5 meV per magnetic atom of it, which is too close to rank. The energy that is given for the best other order counts the lowest of the doubled cells too.", "The splittings leave out spin–orbit coupling, and are between each band and the same band of the other spin at its k-point. A mean splitting is over a mesh of 1,009 k-points that is skewed to keep off the planes where symmetry allows no splitting. The largest splitting found in the top 1 eV of the filled states is 0.22 eV, between −1.01 and −0.79 eV from the valence top, at a point near k = (0.47, 0.42, −0.23). Bands are paired in order of energy, which understates a splitting where they cross. Here k is in the reciprocal axes of the conventional cell."]}, "run_times": {"this_property": ["r²SCAN+U single point with band energies, 2 runs (24 atoms, 168 k-points, bands at 252 k-points, spin-polarised): 2.5 to 2.6 min each on 16 vCPUs (AMD EPYC).", "r²SCAN+U single point, 6 runs (spin-polarised): from 36 s (24 atoms, 96 k-points) to 78 s (48 atoms, 48 k-points) on 16 vCPUs (AMD EPYC), summing to 6.2 min.", "Together these used 3.0 vCPU-hours."]}}